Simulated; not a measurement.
{"formula": "Sr3Ga3SbSi2O14", "space_group": "P321", "property": "surface energy and band edges", "of": {"face": "(1 0 -1 1)", "terminations": ["SrO, with GaO2 at 0.24 Å beneath it as cut", "O, with Ga at 0.46 Å beneath it as cut"]}, "method": {"name": "r²SCAN on a slab", "program": "dft"}, "notes": ["The cut breaks 12.3 Sr–O (2.52 to 2.92 Å), 2.7 Ga–O (1.83 Å), 1.4 Sb–O (1.98 Å) and 1.4 Si–O (1.65 Å) bonds per nm², for the two new faces together.", "The slab's two sides differ, so its energy and stress are their means, and any pair of numbers is in the order of the terminations.", "The slab is bare and stoichiometric. A learned potential (PET-OMat) chose its cut.", "The values leave out spin–orbit coupling.", "The remaining notes are on the crystal's structure and ground state.", "The gap in r²SCAN is typically 20 to 30% too narrow, by our tests."], "caution": "Some of these results are doubtful; see the notes after them.", "values": {"mean_surface_energy_J_per_m2": null, "ionisation_energy_eV": null, "electron_affinity_eV": null}, "structure": {"cell": {"a": 8.286, "c": 5.091}, "sites": [["Sr", "3e", 0.4324, 0, 0], ["Ga", "3f", 0.7493, 0, 0.5], ["Sb", "1a", 0, 0, 0], ["Si", "2d", "1/3", "2/3", 0.4674], ["O", "2d", "1/3", "2/3", 0.7812], ["O", "6g", 0.094, 0.2223, 0.7711], ["O", "6g", 0.1681, 0.6952, 0.3348]], "relaxed_in": "r²SCAN", "starting_structure": "a calculated one from the Materials Cloud three-dimensional crystals database, as copied in the data set Massive Atomic Diversity", "slab": {"atoms": 115, "thickness_A": 20.8, "surface_cell": {"a": 8.29, "b": 9.72, "gamma": 64.8}}}, "ground_state": {"method": "r²SCAN", "program": "dft", "energy_above_hull_meV_per_atom": 0, "magnetic_order": "none"}, "notes_on_the_results": {"notes": ["As cut, the slab has an electric field inside, from a polar cut or from charge that passes between its sides, and it wasn't relaxed. Another termination of this face needn't have one. Such a field tilts a slab's levels, and makes its energy depend on its thickness. So its figures are unreliable, and none is given as a value."], "on_the_method": {"known_error": "None applies, since it gives no value."}}, "run_times": {"this_property": ["The learned potential PET-OMat, first guess at the structure, which DFT may not use (23 atoms): 8 s on 4 vCPUs (AMD EPYC).", "The learned potential PET-OMat, screening and relaxations of candidate slabs, 5 runs (at most 128 atoms): from 1.9 min (1 face) to 9.5 min (13 faces) on 16 vCPUs, summing to 20 min.", "r²SCAN relaxation in a fixed cell, 5 runs (cell with vacuum): from 44 s (46 atoms, 8 k-points, 9 steps) to 5.1 min (115 atoms, 24 k-points, 8 steps) on 16 vCPUs (AMD EPYC), summing to 9.8 min.", "r²SCAN single point, 21 runs: from 26 s (46 atoms, 12 k-points, cell with vacuum) to 10 min (138 atoms, 36 k-points, cell with vacuum) on 16 vCPUs (AMD EPYC), summing to 70 min.", "r²SCAN single point, 6 runs: from 18 s (23 atoms, 48 k-points) to 48 s (46 atoms, 6 k-points, cell with vacuum) on 4 vCPUs (AMD EPYC), summing to 3.5 min.", "r²SCAN single point with band energies (69 atoms, 12 k-points, bands at 22 k-points, cell with vacuum): 3.2 min on 16 vCPUs (AMD EPYC).", "r²SCAN single point with band energies (23 atoms, 36 k-points, bands at 1 k-point): 22 s on 4 vCPUs (AMD EPYC).", "HSE06 single point with band energies (23 atoms, 36 k-points, bands at 2 k-points): 54 s on 16 vCPUs (AMD EPYC).", "HSE06 single point (46 atoms, 6 k-points, cell with vacuum): 11 min on 16 vCPUs (AMD EPYC).", "HSE06 single point (69 atoms, 8 k-points, cell with vacuum): 59 min on 32 vCPUs (AMD EPYC).", "Together these used 62 vCPU-hours.", "These runs were for 7 cuts of its faces together."]}}